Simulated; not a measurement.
{"formula": "K3NaSn3Se8", "space_group": "P4/nbm", "property": "relaxed structure and ground state", "method": {"name": "r²SCAN", "program": "dft", "spin_orbit_shift_from": {"band gap": "r²SCAN+SOC", "formation energy": "r²SCAN+SOC"}, "in_general": "The crystal is relaxed with density functional theory in a plane-wave PAW code, using r²SCAN, a meta-GGA functional, with spin. DFT starts from a learned potential's guess (PET-MAD or PET-OMat) where that lies near the starting structure, and from the starting structure too where the guess goes far. A few collinear magnetic orders are tried wherever a moment survives, and the relaxation keeps the starting symmetry unless such an order lowers it. All this is at 0 K, for perfectly ordered crystals, without zero-point energy, spin–orbit coupling, a Hubbard U or long-range dispersion forces."}, "structure": {"origin_choice": 2, "cell": {"a": 8.235, "c": 13.795}, "sites": [["K", "2a", 0.25, 0.25, 0], ["K", "4g", 0.25, 0.25, 0.2763], ["Na", "2c", 0.75, 0.25, 0], ["Sn", "2d", 0.75, 0.25, 0.5], ["Sn", "4h", 0.75, 0.25, 0.2449], ["Se", "8m", 0.07, 0.93, 0.1463], ["Se", "8m", 0.0866, 0.9134, 0.6231]], "relaxed_in": "r²SCAN", "starting_structure": "a measured one from the Crystallography Open Database", "before_relaxation": {"space_group": "P4/nbm", "origin_choice": 2, "cell": {"a": 8.121, "c": 13.672}, "sites": [["K", "2a", 0.25, 0.25, 0], ["K", "4g", 0.25, 0.25, 0.2773], ["Na", "2c", 0.75, 0.25, 0], ["Sn", "2d", 0.75, 0.25, 0.5], ["Sn", "4h", 0.75, 0.25, 0.2458], ["Se", "8m", 0.0689, 0.9311, 0.1473], ["Se", "8m", 0.0858, 0.9142, 0.622]]}}, "values": {"volume_Å3_per_atom": 31.18, "density_g_per_cm3": 4.0, "formation_energy_eV_per_atom": -0.924, "cohesive_energy_eV_per_atom": 3.17, "band_gap_eV": 1.91, "least_direct_gap_eV": 1.91, "formation_energy_with_spin_orbit_eV_per_atom": -0.922, "band_gap_with_spin_orbit_eV": 1.83, "magnetic_order": "none"}, "measured": ["Measured at an unlisted temperature: a = 8.121 Å and c = 13.672 Å (Chen et al., Acta Crystallographica C, 2000; COD 2011406). The relaxed volume is 3.8% larger. In the measured cell, the relaxed fractional coordinates put every atom within 0.02 Å of its measured place."], "notes_on_the_results": {"notes": ["Relaxed K₃NaSn₃Se₈: space group P4/nbm, 30 atoms in the primitive cell, 31.18 Å³ per atom, 4.00 g/cm³", "Neighbours: K1 has 8 Se at 3.64 Å. K2 has 8 Se (4 at 3.38 and 4 at 3.52 Å). Na has 4 Se at 2.91 Å [NaSe₄ tetrahedron, angles 92 to 119°]. Sn1 and Sn2 have 4 Se at 2.50 to 2.63 Å [SnSe₄ tetrahedron, angles 93 to 116°]. Se1 has 1 Sn at 2.50 Å, 1 Na at 2.91 Å and 4 K (2 at 3.52 and 2 at 3.64 Å). Se2 has 2 Sn at 2.55 and 2.63 Å (85° apart) and 2 K at 3.38 Å. The shortest Na–Sn distance is 3.38 Å, Sn–Sn 3.52 Å and K–K 3.81 Å.", "Formation energy: −0.924 eV per atom, from bcc K (space group Im-3m), bcc Na (space group Im-3m), grey Sn (space group Fd-3m) and trigonal Se (space group P3_121).", "Magnetism: no moments survive from a start with parallel spins.", "Band gap (r²SCAN): 1.91 eV, direct, at Γ.", "Band gap in r²SCAN, with spin–orbit coupling: 1.83 eV, against 1.91 eV without it. With it the gap is direct, or nearly so.", "In r²SCAN the coupling raises the formation energy by 0.002 eV per atom, to −0.922."]}, "run_times": {"this_calculation": ["The learned potential PET-MAD, first guess at the structure, which DFT may not use (30 atoms): 18 s on 4 vCPUs (AMD EPYC).", "r²SCAN single point, 2 runs (30 atoms): 32 s (75 k-points) and 60 s (18 k-points, spin-polarised) on 16 vCPUs.", "r²SCAN single point (30 atoms, 8 k-points): 14 s on 4 vCPUs (AMD EPYC).", "r²SCAN relaxation (30 atoms, 18 k-points, 6 steps): 18 s on 16 vCPUs (AMD EPYC).", "r²SCAN single point with band energies, 2 runs (30 atoms, 18 k-points): 20 s (bands at 23 k-points) and 40 s (bands at 46 k-points) on 16 vCPUs.", "r²SCAN+SOC single point with band energies (30 atoms, 8 k-points, bands at 9 k-points): 44 s on 16 vCPUs (Intel Xeon).", "Together these used 59 vCPU-minutes."]}}